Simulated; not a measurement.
{"material": "amorphous SiO₂/largely crystalline HfO₂ with an oxide layer of 75% Ta and 25% Mo", "family": "dipole layers between amorphous silica and largely crystalline hafnia", "design": {"dopant": "Mo", "codopant": "Ta", "share": 75}, "added_cations_1e14_per_cm2": {"Mo": 1.81, "Ta": 5.44}, "method": "Learned potentials made this structure. NEP89 quenched the two films, and PET-MAD relaxed them, and then, with every mass set to 25 u, melted the middle of the stack at 5000 K, held it at 3200 K for 4.5 ps, cooled it to 1400 K in 9 ps and then to 100 K, and relaxed it. r²SCAN at 500 eV (PAW, Γ point, dipole correction) then relaxed it for up to 12 steps, towards 0.12 eV/Å. Atoms tagged 0 stayed where the potentials put them, and those tagged 2 moved as one body. The undoped stacks' and crystalline oxides' values were calculated beforehand in the DFT code, with the same PAW files. A threshold shift is the vacuum step of a blank, which is the same stack with a layer of HfO₂, less this stack's.", "check_against_measurements": "This method missed its check: for six elements, differences between mean shifts were 0.32 V off, where 0.25 was allowed and predicting no change gives 0.44. That supports a large change's direction, and not its size. The other quantities are unchecked. No measured shift was compared for Mo.", "limits": "There is no silicon channel, gate metal or fixed charge, and the layer was put at the interface by hand. The potentials have no explicit long-range electrostatics. PET-MAD's energies favour large dipoles more than r²SCAN's do, so it probably exaggerates differences between layers. The slab's free faces can set its gap. The melt's height is fixed by an assumed volume for each oxide, which the added thickness mostly repeats.", "note": "This is one small glass. Its step scatters from glass to glass by 0.6 to 1.2 V, depending on the layer, so only the mean of many is a prediction. A state's shares are as the DFT code divides it among the atoms, and another division would give other shares.", "zero_of_the_shifts": "The blank only adds HfO₂ to HfO₂, which should shift nothing, yet its vacuum step lies 0.26 ± 0.05 V from that of the stack with no layer, for an unknown cause. So the zero of these shifts is unsure by about that much, and those from the blank were mostly more negative than the measured ones.", "threshold_shift_of_all_cells_V": {"mean": -0.332, "standard_error": 0.071, "cells": 123, "mean_from_the_stack_with_no_layer": -0.061}, "left_out_of_the_mean_because": "the gap was under 0.2 eV", "r2SCAN": {"vacuum_step_hafnia_less_silica_eV": -3.523, "slab_gap_eV": 0.033, "highest_filled_state_shares": {"O": 0.95, "Si": 0.05, "Hf": 0.0, "Ta": 0.0, "Mo": 0.0}, "lowest_empty_state_shares": {"O": 0.4, "Si": 0.0, "Hf": 0.02, "Ta": 0.06, "Mo": 0.52}, "threshold_shift_V": 2.789, "largest_force_left_eV_per_angstrom": 0.081, "dopants": {"Mo": {"effective_coordination_number": 3.5, "oxygen_bond_angstrom": 1.767, "share_of_its_oxygens_on_Si": 0.12, "share_of_its_oxygens_on_Hf": 0.12}, "Ta": {"effective_coordination_number": 4.78, "oxygen_bond_angstrom": 1.925, "share_of_its_oxygens_on_Si": 0.19, "share_of_its_oxygens_on_Hf": 0.59}}, "Si_O_Si_bridges": 44, "oxygens_on_one_Si": 8, "O_O_bonds": 0}, "structure_from_the_learned_potentials": {"cell_angstrom": [10.5, 10.5, 30.0], "elements": "O O Si O O O O O O O Si O O O Si Si O O Si Si O O Si Si O O Si O Si Si O Si Si Si Si Si O Si Si O Si O Si O O O O O Si O O O O O O Si O O O O O O O Si O O Si O O O O O O Hf Hf Hf O O O Hf O O O O O Hf O O O Hf Hf Hf O O O Hf O O O O O Hf O O O O O O O Hf O O O O Hf O Hf O O Hf Hf O O O Hf O O O O O Hf O Hf Hf Hf Hf O Hf O O O Hf O Hf O O Ta O O O O O Ta O O O O O O Ta O O Ta Ta Mo O O O Ta O Mo O O", "tags": "10100010110100101111011010000011100011111111101011110000100000100001011122112221211122111112122221211212212122121111121221112222222111121112222111111111111111111111111111111", "positions_angstrom": [[8.873, 8.562, 10.155], [10.096, 2.97, 6.116], [2.841, 1.857, 12.8], [10.276, 7.886, 8.239], [8.275, 9.634, 7.596], [0.673, 5.413, 7.358], [8.012, 4.194, 10.568], [6.567, 9.819, 5.451], [1.453, 6.47, 9.792], [3.773, 0.836, 13.646], [7.968, 6.648, 6.465], [6.177, 6.542, 12.479], [10.433, 0.871, 7.66], [6.603, 4.826, 8.457], [6.07, 8.052, 13.06], [10.237, 1.318, 6.106], [4.28, 7.516, 17.204], [10.001, 2.331, 10.707], [6.425, 1.234, 10.878], [2.475, 5.576, 10.63], [8.426, 7.992, 5.609], [6.616, 1.935, 12.37], [5.001, 5.565, 11.966], [3.906, 7.888, 8.015], [3.836, 6.321, 11.134], [9.047, 0.356, 5.482], [1.273, 0.52, 8.492], [5.052, 3.951, 6.635], [8.095, 9.594, 5.983], [8.754, 8.41, 8.548], [6.555, 2.355, 9.74], [4.932, 9.162, 10.651], [3.12, 2.695, 9.746], [2.573, 0.771, 5.952], [4.541, 2.48, 7.086], [5.128, 10.182, 6.116], [0.096, 7.515, 15.926], [10.423, 2.027, 12.233], [7.673, 9.151, 11.014], [7.469, 8.784, 12.599], [6.604, 3.978, 9.849], [4.816, 8.761, 12.265], [0.295, 4.955, 12.314], [2.825, 4.283, 9.733], [1.89, 5.098, 12.091], [2.347, 10.496, 7.387], [4.431, 4.977, 13.382], [4.578, 6.407, 7.866], [9.479, 3.745, 10.104], [10.257, 4.964, 10.806], [5.519, 4.437, 10.953], [1.853, 1.933, 9.139], [7.896, 7.128, 8.034], [5.435, 1.147, 6.798], [3.135, 2.264, 6.29], [9.962, 4.317, 7.078], [6.377, 8.55, 10.235], [4.354, 2.448, 8.693], [2.32, 7.533, 7.776], [6.473, 6.124, 6.108], [8.878, 5.3, 6.355], [1.109, 0.936, 5.271], [3.958, 8.59, 9.512], [0.96, 6.769, 8.252], [9.624, 3.639, 8.525], [4.681, 8.892, 7.001], [5.628, 5.337, 7.258], [5.099, 0.297, 10.669], [3.78, 10.468, 5.192], [7.697, 0.244, 10.797], [3.412, 2.329, 11.341], [1.042, 10.039, 9.714], [5.719, 5.699, 22.797], [6.974, 2.197, 24.379], [8.774, 3.94, 19.258], [5.72, 2.104, 20.668], [8.442, 5.701, 22.984], [5.72, 2.198, 22.797], [5.682, 0.448, 24.754], [3.159, 7.397, 19.087], [5.68, 7.454, 24.753], [9.303, 9.113, 19.362], [10.083, 2.076, 19.187], [4.91, 2.778, 15.189], [0.427, 3.95, 24.745], [9.558, 7.45, 23.272], [6.039, 1.519, 16.915], [9.725, 7.322, 21.127], [10.148, 4.794, 15.274], [4.849, 0.763, 15.321], [8.554, 0.555, 19.625], [6.976, 9.196, 24.379], [7.617, 2.454, 20.098], [3.194, 2.2, 22.993], [5.722, 9.195, 22.795], [9.556, 3.95, 23.271], [0.428, 0.449, 24.746], [6.797, 7.737, 20.538], [8.444, 9.199, 22.985], [4.732, 3.942, 21.13], [4.027, 9.372, 19.211], [4.306, 7.452, 23.283], [6.686, 0.139, 20.073], [8.123, 7.448, 24.802], [2.868, 3.95, 24.805], [4.348, 7.44, 21.066], [5.68, 3.952, 24.754], [9.648, 3.575, 17.348], [8.121, 3.95, 24.797], [1.719, 9.198, 24.379], [1.877, 3.907, 20.708], [0.426, 7.45, 24.746], [5.863, 8.012, 14.708], [9.831, 3.987, 21.047], [5.709, 5.852, 20.712], [5.084, 2.917, 18.909], [0.954, 2.065, 20.681], [0.47, 5.694, 22.789], [8.604, 0.61, 17.633], [1.72, 5.697, 24.377], [6.975, 5.7, 24.378], [1.716, 0.178, 20.406], [4.502, 0.575, 21.222], [1.058, 0.701, 17.229], [9.557, 0.45, 23.273], [3.192, 9.202, 22.993], [2.868, 0.45, 24.808], [3.192, 5.701, 22.991], [0.467, 2.198, 22.791], [8.123, 0.448, 24.8], [4.308, 0.45, 23.284], [9.824, 0.446, 21.191], [8.364, 7.265, 19.371], [0.512, 9.033, 20.571], [5.372, 9.263, 20.684], [4.308, 3.952, 23.282], [9.77, 5.776, 19.046], [3.24, 4.026, 19.118], [9.31, 1.795, 15.316], [0.469, 9.195, 22.791], [8.44, 2.199, 22.985], [1.721, 2.199, 24.377], [2.866, 7.45, 24.806], [0.67, 5.674, 20.583], [9.24, 1.103, 12.867], [7.431, 5.326, 19.932], [7.784, 1.711, 13.866], [10.378, 3.511, 12.961], [1.334, 1.323, 12.515], [2.638, 3.092, 13.917], [7.312, 4.035, 17.476], [6.739, 0.403, 14.624], [3.618, 4.326, 14.929], [1.651, 8.892, 18.593], [5.342, 5.21, 15.98], [7.862, 6.059, 15.723], [4.526, 5.706, 19.131], [3.57, 3.8, 17.05], [1.887, 8.118, 14.012], [9.964, 1.663, 17.022], [2.007, 5.677, 18.894], [10.367, 6.232, 13.221], [5.832, 7.005, 16.382], [2.552, 0.121, 18.377], [0.983, 6.85, 14.648], [3.66, 0.189, 16.856], [2.509, 2.017, 19.094], [7.591, 3.533, 14.571], [5.585, 3.271, 17.076], [1.764, 7.444, 20.708], [8.572, 4.493, 15.819], [2.314, 5.649, 15.273], [7.074, 7.392, 17.757]]}, "structure_after_r2SCAN": {"cell_angstrom": [10.5, 10.5, 30.0], "elements": "O O Si O O O O O O O Si O O O Si Si O O Si Si O O Si Si O O Si O Si Si O Si Si Si Si Si O Si Si O Si O Si O O O O O Si O O O O O O Si O O O O O O O Si O O Si O O O O O O Hf Hf Hf O O O Hf O O O O O Hf O O O Hf Hf Hf O O O Hf O O O O O Hf O O O O O O O Hf O O O O Hf O Hf O O Hf Hf O O O Hf O O O O O Hf O Hf Hf Hf Hf O Hf O O O Hf O Hf O O Ta O O O O O Ta O O O O O O Ta O O Ta Ta Mo O O O Ta O Mo O O", "tags": "10100010110100101111011010000011100011111111101011110000100000100001011122112221211122111112122221211212212122121111121221112222222111121112222111111111111111111111111111111", "positions_angstrom": [[8.842, 8.526, 10.162], [10.096, 2.97, 6.116], [2.691, 1.755, 12.681], [10.276, 7.886, 8.239], [8.275, 9.634, 7.596], [0.673, 5.413, 7.358], [7.984, 4.168, 10.591], [6.567, 9.819, 5.451], [1.424, 6.486, 9.804], [3.618, 0.738, 13.535], [7.968, 6.648, 6.465], [6.105, 6.5, 12.483], [10.433, 0.871, 7.66], [6.603, 4.826, 8.457], [5.997, 8.032, 12.995], [10.237, 1.318, 6.106], [4.031, 7.439, 17.031], [9.895, 2.256, 10.641], [6.375, 1.206, 10.74], [2.438, 5.581, 10.624], [8.426, 7.992, 5.609], [6.462, 1.934, 12.226], [4.962, 5.511, 11.919], [3.906, 7.888, 8.015], [3.807, 6.309, 11.129], [9.047, 0.356, 5.482], [1.273, 0.52, 8.492], [5.052, 3.951, 6.635], [8.095, 9.594, 5.983], [8.754, 8.41, 8.548], [6.594, 2.338, 9.629], [4.884, 9.159, 10.607], [3.067, 2.7, 9.682], [2.573, 0.771, 5.952], [4.541, 2.48, 7.086], [5.128, 10.182, 6.116], [-0.121, 7.453, 15.83], [10.309, 1.947, 12.157], [7.63, 9.115, 10.991], [7.416, 8.743, 12.581], [6.599, 3.957, 9.818], [4.763, 8.776, 12.223], [0.235, 4.909, 12.246], [2.813, 4.294, 9.741], [1.83, 5.124, 12.094], [2.347, 10.496, 7.387], [4.348, 4.858, 13.287], [4.578, 6.407, 7.866], [9.431, 3.699, 10.078], [10.264, 4.902, 10.727], [5.494, 4.388, 10.914], [1.803, 2.011, 9.027], [7.896, 7.128, 8.034], [5.435, 1.147, 6.798], [3.135, 2.264, 6.29], [9.962, 4.317, 7.078], [6.328, 8.516, 10.228], [4.354, 2.448, 8.693], [2.32, 7.533, 7.776], [6.473, 6.124, 6.108], [8.878, 5.3, 6.355], [1.109, 0.936, 5.271], [3.909, 8.562, 9.507], [0.96, 6.769, 8.252], [9.624, 3.639, 8.525], [4.681, 8.892, 7.001], [5.628, 5.337, 7.258], [5.045, 0.288, 10.555], [3.78, 10.468, 5.192], [7.634, 0.205, 10.752], [3.304, 2.276, 11.277], [1.089, 10.094, 9.736], [5.43, 5.624, 22.578], [6.684, 2.122, 24.16], [8.476, 3.867, 19.054], [5.445, 2.022, 20.454], [8.153, 5.627, 22.765], [5.43, 2.123, 22.578], [5.392, 0.374, 24.535], [2.877, 7.32, 18.863], [5.391, 7.379, 24.534], [9.017, 9.036, 19.15], [9.802, 1.988, 18.986], [4.691, 2.679, 15.071], [0.138, 3.875, 24.526], [9.269, 7.375, 23.053], [5.81, 1.423, 16.819], [9.439, 7.256, 20.929], [9.95, 4.777, 15.109], [4.687, 0.656, 15.184], [8.262, 0.469, 19.376], [6.686, 9.121, 24.16], [7.34, 2.364, 19.908], [2.905, 2.126, 22.774], [5.433, 9.12, 22.576], [9.267, 3.875, 23.052], [0.138, 0.374, 24.527], [6.512, 7.653, 20.37], [8.154, 9.124, 22.766], [4.455, 3.867, 20.944], [3.74, 9.279, 19.022], [4.017, 7.378, 23.064], [6.392, 0.062, 19.831], [7.834, 7.373, 24.583], [2.579, 3.875, 24.586], [4.06, 7.361, 20.856], [5.391, 3.877, 24.535], [9.442, 3.537, 17.196], [7.832, 3.875, 24.578], [1.429, 9.124, 24.16], [1.577, 3.838, 20.491], [0.137, 7.375, 24.527], [5.707, 8.011, 14.635], [9.542, 3.901, 20.852], [5.415, 5.77, 20.498], [4.78, 2.854, 18.739], [0.659, 1.996, 20.474], [0.18, 5.619, 22.57], [8.367, 0.556, 17.396], [1.431, 5.623, 24.158], [6.686, 5.625, 24.16], [1.433, 0.108, 20.238], [4.226, 0.494, 21.012], [0.816, 0.599, 17.033], [9.268, 0.376, 23.054], [2.902, 9.127, 22.774], [2.578, 0.376, 24.589], [2.903, 5.626, 22.772], [0.177, 2.123, 22.572], [7.834, 0.374, 24.581], [4.018, 0.376, 23.065], [9.515, 0.372, 20.971], [8.081, 7.192, 19.202], [0.238, 8.963, 20.337], [5.098, 9.183, 20.463], [4.019, 3.877, 23.063], [9.482, 5.705, 18.855], [2.937, 3.952, 18.881], [9.144, 1.865, 15.152], [0.179, 9.12, 22.572], [8.15, 2.124, 22.766], [1.431, 2.124, 24.158], [2.577, 7.375, 24.587], [0.386, 5.601, 20.364], [9.092, 1.068, 12.793], [7.148, 5.253, 19.748], [7.599, 1.707, 13.714], [10.328, 3.448, 12.869], [1.193, 1.201, 12.442], [2.456, 2.995, 13.793], [7.062, 3.92, 17.343], [6.579, 0.389, 14.495], [3.403, 4.258, 14.766], [1.358, 8.819, 18.416], [5.105, 5.124, 15.873], [7.611, 5.993, 15.647], [4.234, 5.618, 18.927], [3.292, 3.714, 16.863], [1.663, 8.153, 13.969], [9.752, 1.616, 16.844], [1.712, 5.612, 18.684], [10.217, 6.189, 13.108], [5.613, 6.923, 16.232], [2.286, 0.053, 18.186], [0.786, 6.838, 14.54], [3.43, 0.132, 16.716], [2.218, 1.938, 18.905], [7.337, 3.504, 14.435], [5.346, 3.18, 16.912], [1.47, 7.364, 20.508], [8.389, 4.438, 15.67], [2.133, 5.619, 15.106], [6.79, 7.369, 17.633]]}, "run_times": ["melt and quench of 2 cells with the learned potential PET-MAD, 64 runs (173 atoms): 2,261 to 5,002 s each on 4 vCPUs (AMD EPYC, Intel Xeon).", "r²SCAN relaxation, 128 runs (173 atoms): 143 to 1,154 s each on 16 vCPUs (AMD EPYC, Intel Xeon).", "HSE06 single point, 4 runs (173 atoms): 465 to 1,065 s each on 16 vCPUs (AMD EPYC, Intel Xeon)."]}